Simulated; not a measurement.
{"formula": "Ag2PO3F", "space_group": "C2/c", "property": "point defect", "of": {"defect": "Ag vacancy", "site": ["Ag", "4a", 0, 0, 0]}, "method": {"name": "r²SCAN supercell at one k-point, searched from several starting structures in PBEsol, corrected for its size, and set against HSE06's band edges", "program": "VASP 6.6.1, with our DFT code for the band edges and the permittivity, and pydefect 0.10.1 for the correction", "known_error": "This sort of defect wasn't checked systematically, but donors' levels deeper than 0.1 eV were 0.4 eV from measured ones on average, and anion vacancies' 0.6 eV, and localised holes were up to 0.8 eV too deep; formation energies were 0.5 eV off for Schottky and Frenkel pairs, nearly all in halides, and a like calculation of neutral oxygen vacancies was 0.8 eV off."}, "notes": ["The remaining notes are on the crystal's structure and ground state.", "r²SCAN puts Cu's and Ag's filled d levels too high, so such a compound's gap is typically 0.8 to 1.5 eV too narrow, and can close."], "caution": "Some of these results are doubtful; see the notes after them.", "values": {"host_band_gap_eV": 2.67, "stable_charges": [0, -1], "further_charges_may_be_stable": true, "transition_levels": [{"charges": "0/-1", "above_valence_band_eV": 1.27, "below_conduction_band_eV": 1.4, "kind": "hole localised at the defect"}], "formation_energy_with_fermi_level_at_valence_band_top_eV": {"0": 0.55, "-1": 1.82}, "formation_energy_with_fermi_level_in_mid_gap_eV": 0.49, "growth_for_these_energies": {"favours_the_defect": "most", "chemical_potentials_from_elements_at_0_K_eV": {"Ag": -0.12}, "in_equilibrium_with": ["O₂ gas at 1000 K and 1 bar", "solid Ag₃PO₄ (structure by analogy)", "solid AgPO₃ from the Materials Project"]}, "opposite_growth": {"chemical_potentials_from_elements_at_0_K_eV": {"Ag": 0.0}, "in_equilibrium_with": ["elemental Ag"], "adds_to_formation_energy_eV": 0.12}, "unpaired_electrons": {"0": 1, "-1": 0}, "capture_of_a_carrier": {"charge_before": 0, "captures": "electron", "zero_phonon_line_eV": 1.4, "relaxation_energy_eV": 0.8, "mean_phonon_energy_meV": 55, "huang_rhys_factor": null, "classical_barrier_to_nonradiative_capture_eV": 0.11, "emission_peak_if_radiative_eV": 0.6, "emission_width_at_300_K_eV": 0.56}}, "structure": {"cell": {"a": 9.35, "b": 5.446, "c": 14.825, "beta": 84.83}, "sites": [["Ag", "4a", 0, 0, 0], ["Ag", "4e", 0, 0.0336, 0.25], ["Ag", "8f", 0.1255, 0.4466, 0.6768], ["P", "8f", 0.1947, 0.4506, 0.883], ["O", "8f", 0.0802, 0.2547, 0.8751], ["O", "8f", 0.1539, 0.1491, 0.1146], ["O", "8f", 0.1839, 0.3364, 0.3176], ["F", "8f", 0.1571, 0.4339, 0.4805]], "relaxed_in": "r²SCAN", "starting_structure": "a measured one from the Crystallography Open Database"}, "ground_state": {"method": "r²SCAN", "program": "our DFT code", "energy_above_hull_meV_per_atom": 4, "magnetic_order": "none"}, "notes_on_the_results": {"notes": ["Charges from +1 to −1 were calculated, in a supercell of 112 atoms whose images lie 10.8 Å apart. There, at one mean-value k-point, away from Γ, VASP relaxed eleven defect structures with PBEsol, and then, with r²SCAN, the best at each charge that the defect held. A relaxation stops, often at its first step in the second functional, once it is predicted to gain under 4 meV more in the first or 8 meV in the second, and that gain is counted. One that runs out of steps may have up to 50 meV left. The size correction (after Kumagai and Oba) uses a static permittivity of 7.5 to 9.1 by axis. Of three sites it is on the one that is lowest at a charge of −1, by 0.16 and 0.17 eV in PBEsol. Its other charges were started only there, and on another site its levels may differ.", "Aligned by the mean electrostatic potential, HSE06's valence-band top lies 0.93 eV below r²SCAN's, and its conduction-band bottom 0.41 eV above r²SCAN's, whose gap is 1.33 eV with the supercell's settings. Unless it is said below, a deep level stays put while those edges move, so its depth changes by that edge's shift.", "At the level (0/−1) the hole is localised on a single Ag (one with 4 O neighbours). Its energy is taken from the orbital that it empties, in the distorted cell with that orbital filled, since r²SCAN would spread it out, and moves with the valence-band top from r²SCAN to HSE06. It isn't known whether the defect can turn positive, since no starting structure put a second hole into the first one's distortion.", "At a charge of −1, its 4 nearest O (at first 2.38 to 2.46 Å away) move about 0.2 Å outwards, and its 2 nearest F (at first 2.78 Å away) move about 0.1 Å inwards. At a charge of 0 the defect has the localised hole. 71% of its orbital is on one Ag. The Ag's 4 bonds to O, of 2.37 to 2.42 Å, shorten by between 0.16 and 0.21 Å.", "These energies put the crystal 4 meV per atom above its competing phases of other formulas, which is within the functional's error, so it is taken as level with them, which narrows the chemical potentials' range or fixes them.", "At a charge of 0 the defect can capture an electron from the conduction-band bottom, which frees 1.40 eV. The atoms then move, by 4.7 amu^½ Å in mass-weighted distance, and give 0.80 eV to phonons, so the emission peaks at 0.60 eV. Of that relaxation, 0.24 eV is the correction for the cell's size, mostly for the ions' polarisation beyond it. The motion and its forces are only those within the cell. By the forces that set off that motion, the phonons' mean energy is 55 meV, and so the Huang–Rhys factor is 15. That makes the band 0.49 eV wide at half its height in the cold, and 0.56 eV at 300 K. The two states' parabolas cross 0.11 eV up, which is the classical barrier to capture without light. Any error in HSE06's gap passes into these energies. Stiff modes rule the phonons' mean energy, and far softer ones the atoms' motion, so that Huang–Rhys factor can't be trusted. In our tests in GaN, this method's emission peaks were 0.15 to 0.9 eV too low.", "By this method a hole also traps itself in the perfect crystal, by 0.93 eV, so no more than the rest of its depth binds it to the defect.", "F₂ and O₂ are taken as no richer than at 1000 K and 1 bar, and all else is at 0 K. With the Fermi level less than 0.85 eV below the conduction-band bottom its energy is below zero, so it would form until it had pushed the Fermi level back.", "HSE06 often makes so wide a gap too narrow, by a few tenths of an eV or, in the widest, by over 2 eV, so levels may lie further from one edge or both than is given, and one just inside the true gap may be missed. The edges' error also passes into the formation energies of charged states, and of those with a shallow or localised carrier."]}, "run_times": {"this_property": ["Our DFT code, r²SCAN single point (28 atoms, 24 k-points): 15 s on 4 vCPUs (AMD EPYC).", "Our DFT code, HSE06 single point with band energies (28 atoms, 42 k-points, bands at 2 k-points): 7.6 min on 16 vCPUs (AMD EPYC).", "Our DFT code, r²SCAN single point with band energies (28 atoms, 54 k-points, bands at 4 k-points): 11 s on 16 vCPUs (AMD EPYC).", "Our DFT code, r²SCAN DFPT Γ-point phonons, permittivity and Born charges with their ground state (28 atoms, 72 k-points, further k-points of its own for the field's response): 6.0 min on 16 vCPUs (AMD EPYC).", "pydefect, finite-size charge corrections, 17 runs: 2 to 5 s each on 4 vCPUs (AMD EPYC), summing to 48 s.", "Its runs, timed or not, include those on the perfect crystal, and any on an element, but not those behind its hull of competing phases."]}}